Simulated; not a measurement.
{"formula": "Au2InGaTe4", "space_group": "I-42m", "property": "band gap", "method": {"name": "HSE06, without phonons or spin–orbit coupling, but for the values that name the coupling", "program": "dft", "known_error": "In our tests HSE06 closed several narrow gaps, of up to 0.3 eV, and an optical one of 0.75 eV. A zero can also be false where the real crystal has a lower symmetry."}, "notes": ["The calculation keeps the crystal's symmetry, so it could miss a gap that needs orbitals or charges to order, or atoms to pair."], "caution": "The crystal's structure or ground state is in some doubt; see the notes after the results.", "structure": {"cell": {"a": 6.291, "c": 12.604}, "sites": [["Au", "4d", 0, 0.5, 0.25], ["In", "2a", 0, 0, 0], ["Ga", "2b", 0, 0, 0.5], ["Te", "8i", 0.2375, 0.2375, 0.3724]], "relaxed_in": "r²SCAN+rVV10", "starting_structure": "a calculated one from the Alexandria database"}, "values": {"band_gap_eV": 0.0, "band_gap_with_spin_orbit_eV": 0.0}, "ground_state": {"method": "r²SCAN+rVV10", "program": "dft", "energy_above_hull_meV_per_atom": 51, "band_gap_eV": 0.0, "band_gap_with_spin_orbit_eV": 0.0, "magnetic_order": "none"}, "notes_on_the_results": {"notes": ["The bands touch, cross or nearly do, so any gap is under 0.05 eV.", "The band edges aren't followed once the gap has closed, so how far the bands overlap or have crossed is unknown.", "When HSE06 is made self-consistent with spin–orbit coupling, any gap is still under 0.05 eV.", "The remaining notes are on the crystal's structure and ground state.", "The ground state's bands, in r²SCAN+rVV10, touch or overlap only slightly, and that functional can close a real gap."]}, "run_times": {"this_property": ["HSE06 single point with band energies (8 atoms, 75 k-points, bands at 3 k-points): 31 s on 16 vCPUs (Intel Xeon).", "HSE06+SOC single point with band energies, 3 runs (8 atoms, 75 k-points): from 2.6 min (bands at 1 k-point) to 4.4 min (bands at 3 k-points) on 32 vCPUs (Intel Xeon), summing to 11 min.", "Together these used 6.1 vCPU-hours."]}}